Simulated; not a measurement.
{"formula": "C8H16CuN6O7", "space_group": "P-1", "property": "orbital make-up of the electronic states", "method": {"name": "r²SCAN+rVV10, with Löwdin's projections of the states", "program": "our DFT code", "known_error": "In our tests on 61 crystals, our DFT code and VASP agreed within 0.05 eV on a centre and 1 point on a share nine times in ten, but another choice of orbitals often changes a share by 10 to 60% of itself, and typically moves a centre by 0.1 eV, or by 0.3 for an early metal's d and 0.7 for a metal's p."}, "notes": ["Our DFT code projects the states on free atoms' orbitals, made orthogonal by Löwdin's method, and our own script averages over energy, so counts and shares are approximate.", "A shell's centre is the mean energy of the middle 80% of its filled states, over all its element's atoms, and its marks are the means around their 10% and 90% points. Its count includes its share of the bonds, so a formally empty shell has one too.", "Energies are from the valence-band top, and states are counted down to −12 eV. A shell may have gaps between its marks, so its centre is a mean and needn't be a level. Weight in a distant band can pull a mark far out, and the centre too.", "The shares of the highest filled and the lowest empty state are means over any states that are degenerate with them. Those within 0.3 eV can differ, since a flatter band nearby can outweigh that state.", "The rest of the states lies in shells that aren't named, such as most elements' outer s, or in no orbital, as between the atoms. Most metals' empty p shells aren't projected on, so their neighbours' counts and shares take in part of that weight.", "The remaining notes are on the crystal's structure and ground state.", "r²SCAN binds monovalent Cu in oxides too weakly against divalent Cu and the metal, by about 0.1 eV for each Cu atom in our test against measurement. So it makes Cu₂O unstable against CuO and Cu, though the real one is stable.", "Without a U, the gap in r²SCAN+rVV10 of a compound with moments on an open d shell can be several times too narrow.", "r²SCAN+rVV10 can choose the wrong magnetic order, or give one to a crystal that really has none."], "caution": "Some of these results are doubtful; see the notes after them.", "structure": {"cell": {"a": 8.96, "b": 8.96, "c": 10.092, "alpha": 62.18, "beta": 73.8, "gamma": 82.09}, "sites": [["Cu", "2i", 0.0803, 0.2317, 0.0693], ["C", "2i", 0.0499, 0.1472, 0.8468], ["C", "2i", 0.0537, 0.6804, 0.5483], ["C", "2i", 0.0933, 0.7442, 0.1258], ["C", "2i", 0.1361, 0.5837, 0.7613], ["C", "2i", 0.1621, 0.5722, 0.6224], ["C", "2i", 0.3862, 0.2279, 0.1329], ["C", "2i", 0.4639, 0.9639, 0.1983], ["C", "2i", 0.4854, 0.8777, 0.8393], ["O", "2i", 0.0626, 0.0889, 0.755], ["O", "2i", 0.1019, 0.7039, 0.0185], ["O", "2i", 0.1459, 0.1244, 0.928], ["O", "2i", 0.1885, 0.7047, 0.2053], ["O", "2i", 0.2597, 0.0189, 0.5243], ["O", "2i", 0.4592, 0.5267, 0.2173], ["O", "2i", 0.5009, 0.7754, 0.5488], ["N", "2i", 0.0188, 0.692, 0.7708], ["N", "2i", 0.03, 0.2515, 0.361], ["N", "2i", 0.2066, 0.4913, 0.8821], ["N", "2i", 0.2641, 0.1427, 0.1521], ["N", "2i", 0.3144, 0.9807, 0.1919], ["N", "2i", 0.4602, 0.1896, 0.7525], ["H", "2i", 0.0323, 0.7152, 0.4375], ["H", "2i", 0.1168, 0.1636, 0.383], ["H", "2i", 0.1992, 0.0119, 0.6236], ["H", "2i", 0.1963, 0.5513, 0.9489], ["H", "2i", 0.2489, 0.4971, 0.5817], ["H", "2i", 0.2438, 0.8895, 0.2089], ["H", "2i", 0.3208, 0.4653, 0.8461], ["H", "2i", 0.3238, 0.9164, 0.5452], ["H", "2i", 0.3444, 0.1741, 0.8055], ["H", "2i", 0.3537, 0.5699, 0.2123], ["H", "2i", 0.377, 0.3612, 0.1007], ["H", "2i", 0.3713, 0.8457, 0.8451], ["H", "2i", 0.4139, 0.1519, 0.4715], ["H", "2i", 0.4551, 0.4166, 0.3086], ["H", "2i", 0.4842, 0.2303, 0.5492], ["H", "2i", 0.4956, 0.7178, 0.2373]], "relaxed_in": "r²SCAN+rVV10", "starting_structure": "a measured one from the Crystallography Open Database"}, "values": {"filled_shells": {"Cu 3d": {"electrons_per_atom": 9.3, "centre_eV": -2.46, "lower_mark_eV": -4.8, "upper_mark_eV": -0.9}, "C 2p": {"electrons_per_atom": 2.5, "centre_eV": -5.61, "lower_mark_eV": -10.4, "upper_mark_eV": -1.2}, "O 2p": {"electrons_per_atom": 4.8, "centre_eV": -4.45, "lower_mark_eV": -8.3, "upper_mark_eV": -1.8}, "N 2p": {"electrons_per_atom": 3.7, "centre_eV": -5.73, "lower_mark_eV": -10.3, "upper_mark_eV": -0.8}, "H 1s": {"electrons_per_atom": 0.5, "centre_eV": -7.49, "lower_mark_eV": -10.4, "upper_mark_eV": -4.9}}, "shares_within_0.3_eV_of_the_valence_band_top_percent": {"N 2p": 53, "C 2p": 24, "Cu 3d": 14, "O 2p": 4, "H 1s": 1, "the rest": 4}, "shares_within_0.3_eV_of_the_conduction_band_bottom_percent": {"Cu 3d": 61, "O 2p": 16, "N 2p": 10, "C 2p": 3, "the rest": 9}, "shares_of_the_highest_filled_state_percent": {"N 2p": 51, "Cu 3d": 23, "C 2p": 16, "O 2p": 5, "the rest": 5}, "shares_of_the_lowest_empty_state_percent": {"Cu 3d": 61, "O 2p": 16, "N 2p": 10, "C 2p": 3, "H 1s": 1, "the rest": 9}}, "ground_state": {"method": "r²SCAN+rVV10", "program": "our DFT code", "energy_above_hull_meV_per_atom": 167, "magnetic_order": "antiferromagnetic", "kind_of_order_is_decided_in_this_method": false}, "notes_on_the_results": {"notes": ["What a shell has below the lowest energy that is counted, as in the 2s bands of N, O and F, is left out, so its count can be short. That limit may run through a band here, so the marks and centres of C 2p, N 2p and H 1s may depend on it.", "The remaining notes are on the crystal's structure and ground state.", "Its volume ends 7% smaller than in the measured structure from which it began. The calculation leaves out thermal and zero-point expansion.", "The magnetic order is undecided, since the lowest states are too close to rank with confidence.", "The gap depends on the order: in r²SCAN+rVV10 and on the same k-points, another state, with a net moment of 1.0 μB per formula unit, has a gap that is 0.08 eV narrower."]}, "run_times": {"this_property": ["Our DFT code, r²SCAN+rVV10 single point with density of states (76 atoms, 36 k-points, 7×7×7 k-mesh for the density of states, spin-polarised): 12 min on 16 vCPUs (AMD EPYC)."]}}